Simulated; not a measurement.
{"step": "Ti(N(CH3)2)2Cl* → Ti(N(CH3)2)2* + Cl*", "face": "C54-TiSi₂(111)", "about": "Part of a network of reactions for the thermal atomic layer deposition of TiSi2 on itself. The slab was cut from the crystal at rev-vdW-DF2's lattice (a = 4.805, b = 8.267, c = 8.541 Å), and is 6.9 Å thick, with its lowest 42% of atoms held and Si outermost. In rev-vdW-DF2 it had the lowest surface energy of 26 endings of 9 low-index faces that aren't polar, each in its smallest cell, at chemical potentials midway between those of the film's equilibria with its two neighbouring solids. In rev-vdW-DF2's tests of this slab with Cl, CO and an adatom, a finer k-mesh than the energies' moved an energy of adsorption by up to 0.01 eV (1.1%), a wider cell (where the site was the same) by 0.006 eV (0.5%), and more held layers by 0.04 eV (3.5%), where the percentages are of those energies' mean size. The film is taken to be this form of the crystal, though it may grow in another, or be amorphous.", "method": "Plane-wave PAW DFT in our DFT code. rev-vdW-DF2 made the structures and vibrations, from starts that learned potentials proposed, and r²SCAN+rVV10, optB88-vdW and RPBE are single points on those structures. optB88-vdW is close kin to rev-vdW-DF2, so their agreement shows little, and RPBE has no dispersion, so it binds large fragments too weakly. A star marks what is adsorbed. Each fragment is alone in its cell on a clean face, where a film that grows is crowded and rough. Energies are electronic, with no zero-point energy unless they say so. The slab is Ti24Si48, with its lowest 30 atoms held, in a cell of 1.36 nm² by 25 Å, with a dipole correction. Its k-mesh is 2×2 shifted for structures and 3×3 for energies, which are extrapolated from a Gaussian smearing of 0.2 eV. Each energy had a search for lower electronic states. rev-vdW-DF2's also tested for a magnet, and the other methods have spin only where it found one. Wavenumbers are with the slab held still, so by the reduced mass the stretch of a bond to one of its atoms is too low, by up to about half where that atom is much the lighter. Reactants and products are each at their lowest found, and apart, from runs that aren't among those timed here. Atoms count as bonded within 1.22 times the sum of their covalent radii plus 0.1 Å, and hollows of different stacking aren't told apart.", "search": "The learned potential PET-MAD began 18 scans and 40 guesses with the bonds half made, and refined the lowest, which it also tried at 24 other places. Another learned potential climbed from 32 copies of the lowest tops. DFT tried 4 of the lowest paths, and a lower one may exist. Moves between sites and conformers are taken to be faster than the step. One calculator jumped between all these structures, which is the likely cause of any warning on its trajectory's energy.", "known_errors": ["Against 15 barriers of small molecules on Ru, Rh, Ir and NiAl, derived from measurements (three are those of functionals that match molecular beams, one of them RPBE), the mean absolute error was 0.41 eV (46% of the mean size) in rev-vdW-DF2, 0.50 (55%) in r²SCAN+rVV10, 0.35 (39%) in optB88-vdW and 0.16 (18%) in RPBE. On average rev-vdW-DF2 put the 7 from the gas 0.56 eV (77%) too low, the 5 splittings on the surface 0.29 eV (31%) too low and the 3 recombinations 0.28 eV (22%) too high. In rev-vdW-DF2, 29 differences between them of over 0.2 eV (0.87 on average) were 58% off, and 86% had the right sign. So rev-vdW-DF2 missed our pass mark (0.2 eV and 25%, with differences under 50% off and 85% right in sign). RPBE met it. Trends between faces are barely tested. No measured case had a halogen, a precursor or a large ligand, or was on Mo or a silicide.", "In all 26 whole reactions that were checked against tabulated enthalpies (of metal halides, carbonyls and RuO₄), all four methods put the way from the gaseous precursor to the film too far uphill, by a mean 1.6 to 1.9 eV a molecule (47% to 57% of the mean size). Their spread doesn't show this error, and how it's shared among the steps is unknown.", "A random 162 steps were searched again on PET-MAD alone, about three times as hard and from another seed. In rev-vdW-DF2 its top was over 0.1 eV lower (about 14% of a typical barrier) in 24, and that much higher in 11. Only 10 of the lower ones were converged saddles that lead to the products, and those were at most 0.5 eV lower.", "As a test of the program alone, VASP made r²SCAN+rVV10 single points on the same structures for 1099 steps of smaller fragments without spin. Its barriers differed from our DFT code's by a mean 0.004 eV (0.6% of their mean size), and by at most 0.03."], "outcome": "The top is a saddle that was converged on DFT's forces, with a negative curvature along its mode. DFT relaxations from its two sides gave the structures before and after it. Those could stop at 0.05 eV/Å, so either may be a shelf and no true minimum.", "top_above_the_reactants_eV": {"rev-vdW-DF2": 0.65, "r²SCAN+rVV10": 0.7, "optB88-vdW": 0.66, "RPBE": 0.53, "range": "0.17 eV, 27% of their mean size (0.05 eV without RPBE)"}, "reaction_energy_eV": {"rev-vdW-DF2": 0.46, "r²SCAN+rVV10": 0.54, "optB88-vdW": 0.53, "RPBE": 0.38, "range": "0.16 eV, 34% of their mean size (0.08 eV without RPBE)", "signs": "agree"}, "rates": {"about": "By transition-state theory, at kT/h over the highest in free energy of the top and the two sides, with no tunnelling, diffusion or count of equivalent paths. Where two fragments meet, a constant is per site, and is to be multiplied by both coverages. The adsorbate's atoms vibrate harmonically on a rigid slab, with imaginary modes and those under 50 cm⁻¹ raised to that, which understates the entropy of what is loosely bound.", "°C": [200, 300, 400], "forward": {"rev-vdW-DF2_zero_point_change_to_the_top_eV": -0.04, "rev-vdW-DF2_prefactor_over_the_top_at_300_°C_per_s": "1.1e+13", "log10_rate_constant_per_s": {"rev-vdW-DF2": [6.6, 7.7, 8.6], "r²SCAN+rVV10": [6.0, 7.2, 8.1], "optB88-vdW": [6.5, 7.6, 8.5], "RPBE": [7.8, 8.7, 9.4], "range": [1.8, 1.5, 1.3], "range_without_RPBE": [0.6, 0.5, 0.5]}}, "backward": {"rev-vdW-DF2_zero_point_change_to_the_top_eV": -0.01, "rev-vdW-DF2_prefactor_over_the_top_at_300_°C_per_s": "5.1e+12", "log10_rate_constant_per_s": {"rev-vdW-DF2": [10.8, 11.2, 11.4], "r²SCAN+rVV10": [11.0, 11.3, 11.5], "optB88-vdW": [11.4, 11.7, 11.8], "RPBE": [11.1, 11.4, 11.6], "range": [0.6, 0.5, 0.4], "range_without_RPBE": [0.6, 0.5, 0.4]}}}, "in_rev-vdW-DF2": {"apart": {"Ti(N(CH3)2)2Cl*": "Ti to 3 Si and 2 Ti; N to 1 Si (×2)", "Ti(N(CH3)2)2*": "Ti to 4 Si and 2 Ti; N to 1 Si (×2)", "Cl*": "Cl to 1 Si and 1 Ti"}, "along_the_path": {"before": {"eV_against_the_top_on_the_structures_mesh": -0.31, "parting_Ti1–Cl20_Å": 2.32, "bonded": "Ti to 3 Si and 1 Ti; N to 1 Si"}, "top": {"eV_against_the_top_on_the_structures_mesh": 0.0, "parting_Ti1–Cl20_Å": 3.32, "bonded": "Ti to 3 Si and 2 Ti; N to 1 Si; Cl to 1 Si"}, "after": {"eV_against_the_top_on_the_structures_mesh": -0.25, "parting_Ti1–Cl20_Å": 4.21, "bonded": "Ti to 4 Si and 2 Ti; N to 1 Si; Cl to 1 Si and 1 Ti"}}, "at_the_top": {"bonds_to_the_slab_Å": {"Ti1–Si(s)": [2.56, 2.74, 2.76], "Ti1–Ti(s)": [3.04, 3.16], "N6–Si(s)": [1.88], "Cl20–Si(s)": [2.22]}, "own_bonds_Å": {"Ti1–N6": 2.19, "C2–N6": 1.48, "N6–C7": 1.48, "Ti1–N15": 1.92, "C11–N15": 1.45, "N15–C16": 1.46}, "bader_charge_e": -0.37, "bader_charges_e": {"Ti1": 1.49, "C2": 0.28, "N6": -1.39, "C7": 0.3, "C11": 0.33, "N15": -1.09, "C16": 0.31, "Cl20": -0.73}, "work_function_eV": {"clean": 4.68, "with_it": 4.11}, "d_band_centre_of_the_bonded_atoms_when_clean_eV": 1.08, "largest_move_of_a_slab_atom_Å": 0.35, "wavenumbers_cm-1": "47i 51 69 75 90 99 111 131 152 168 187 192 212 225 231 245 265 290 292 318 366 420 487 551 887 927 1010 1026 1042 1072 1089 1096 1113 1126 1200 1219 1377 1381 1401 1406 1406 1417 1420 1425 1428 1442 1445 1449 2840 2852 2894 2905 2908 2910 2962 2973 2999 3021 3031 3041", "structure_Å": "Ti1 0.00 0.00 1.08; C2 -2.65 -0.62 2.51; H3 -2.16 -0.94 3.44; H4 -2.64 -1.46 1.80; H5 -3.70 -0.36 2.73; N6 -1.94 0.55 1.94; C7 -1.97 1.65 2.92; H8 -1.40 1.38 3.82; H9 -1.55 2.56 2.48; H10 -3.02 1.86 3.22; C11 1.32 2.12 2.80; H12 1.26 2.25 3.90; H13 0.56 2.75 2.33; H14 2.31 2.48 2.47; N15 1.15 0.72 2.44; C16 2.21 -0.08 3.04; H17 3.20 0.29 2.70; H18 2.13 -1.14 2.77; H19 2.18 -0.01 4.14; Cl20 0.44 -3.00 2.44; Ti(s) -0.74 -0.05 -1.87; Ti(s) 2.24 -0.82 -1.00; Si(s) 1.16 1.52 -0.62; Si(s) -2.35 1.13 0.20; Si(s) 0.65 -2.53 0.28"}}, "run_times": ["a search for a fragment's poses with the learned potential PET-MAD (92 atoms): 723 s on 16 vCPUs (AMD EPYC).", "a search for a step's saddles with the learned potential PET-MAD (92 atoms): 561 s on 16 vCPUs (AMD EPYC).", "rev-vdW-DF2 search for a saddle and its ends in our DFT code, with the learned potential PET-MAD choosing the steps, 2 runs (92 atoms): 462 to 868 s each on 16 vCPUs (AMD EPYC).", "rev-vdW-DF2 relaxation of a slab in our DFT code (72 atoms): 25 s on 16 vCPUs (AMD EPYC).", "rev-vdW-DF2 single point on a slab in our DFT code, with a search for lower electronic states, 3 runs (72 to 92 atoms): 14 to 325 s each on 16 vCPUs (AMD EPYC).", "r²SCAN+rVV10 single point on a slab in our DFT code, with a search for lower electronic states, 2 runs (72 to 92 atoms): 85 to 176 s each on 16 vCPUs (AMD EPYC).", "optB88-vdW single point on a slab in our DFT code, with a search for lower electronic states, 2 runs (72 to 92 atoms): 27 to 54 s each on 16 vCPUs (AMD EPYC).", "RPBE single point on a slab in our DFT code, with a search for lower electronic states, 2 runs (72 to 92 atoms): 19 to 45 s each on 16 vCPUs (AMD EPYC).", "searches for saddles and their ends with a learned potential, and not DFT (92 atoms): 29 s on one shared H100.", "rev-vdW-DF2 force constants of an adsorbate by finite differences in our DFT code, 4 runs (92 atoms): 471 to 553 s each on 16 vCPUs (AMD EPYC)."]}